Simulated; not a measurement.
{"material": "amorphous SiO₂/largely crystalline HfO₂ with an oxide layer of 75% Dy and 25% Ca", "family": "dipole layers between amorphous silica and largely crystalline hafnia", "design": {"dopant": "Ca", "codopant": "Dy", "share": 75}, "added_cations_1e14_per_cm2": {"Ca": 1.81, "Dy": 5.44}, "method": "Learned potentials made this structure. NEP89 quenched the two films, and PET-MAD relaxed them, and then, with every mass set to 25 u, melted the middle of the stack at 5000 K, held it at 3200 K for 4.5 ps, cooled it to 1400 K in 9 ps and then to 100 K, and relaxed it. r²SCAN in our DFT code at 500 eV (PAW, Γ point, dipole correction) then relaxed it for up to 12 steps, towards 0.12 eV/Å. Atoms tagged 0 stayed where the potentials put them, and those tagged 2 moved as one body. The undoped stacks' and crystalline oxides' values were calculated beforehand in our DFT code, with the same PAW files. A threshold shift is the vacuum step of a blank, which is the same stack with a layer of HfO₂, less this stack's. The learned potential is poor for open 4f shells, so it melted Y in place of Dy, and only the DFT relaxation tells the two apart. There Dy is trivalent, with its 4f electrons held in the core, so their levels are left out of the gap.", "check_against_measurements": "This method missed its check: for six elements, differences between mean shifts were 0.32 V off, where 0.25 was allowed and predicting no change gives 0.44. That supports a large change's direction, and not its size. The other quantities are unchecked. No measured shift was compared for Ca. Measured with Dy alone, in other stacks: about −0.25 V from a 1 nm cap, of which an unknown share reached the interface (Van Elshocht et al., Journal of Vacuum Science and Technology B 27, 209, 2009).", "limits": "There is no silicon channel, gate metal or fixed charge, and the layer was put at the interface by hand. The potentials have no explicit long-range electrostatics. PET-MAD's energies favour large dipoles more than r²SCAN's do, so it probably exaggerates differences between layers. The slab's free faces can set its gap. The melt's height is fixed by an assumed volume for each oxide, which the added thickness mostly repeats.", "note": "This is one small glass. Its step scatters from glass to glass by 0.6 to 1.2 V, depending on the layer, so only the mean of many is a prediction. A state's shares are as our DFT code divides it among the atoms, and another division would give other shares.", "caution": "Some of these results are doubtful; see the notes after them.", "zero_of_the_shifts": "The blank only adds HfO₂ to HfO₂, which should shift nothing, yet its vacuum step lies 0.26 ± 0.05 V from that of the stack with no layer, for an unknown cause. So the zero of these shifts is unsure by about that much, and those from the blank were mostly more negative than the measured ones.", "threshold_shift_of_all_cells_V": {"mean": -0.595, "standard_error": 0.078, "cells": 128, "mean_from_the_stack_with_no_layer": -0.33}, "r2SCAN": {"vacuum_step_hafnia_less_silica_eV": -0.53, "slab_gap_eV": 4.413, "highest_filled_state_shares": {"Si": 0.0, "O": 0.95, "Hf": 0.05, "Dy": 0.0, "Ca": 0.0}, "lowest_empty_state_shares": {"Si": 0.1, "O": 0.64, "Hf": 0.02, "Dy": 0.16, "Ca": 0.07}, "threshold_shift_V": -1.612, "largest_force_left_eV_per_angstrom": 0.057, "dopants": {"Ca": {"effective_coordination_number": 5.32, "oxygen_bond_angstrom": 2.42, "share_of_its_oxygens_on_Si": 0.64, "share_of_its_oxygens_on_Hf": 0.45}, "Dy": {"effective_coordination_number": 4.47, "oxygen_bond_angstrom": 2.213, "share_of_its_oxygens_on_Si": 0.75, "share_of_its_oxygens_on_Hf": 0.29}}, "Si_O_Si_bridges": 39, "oxygens_on_one_Si": 18, "O_O_bonds": 0}, "structure_from_the_learned_potentials": {"cell_angstrom": [10.5, 10.5, 29.0], "elements": "Si Si O O O Si O Si Si O O Si O O Si O O O O O O Si O O Si Si Si Si O O O Si O O O O Si O Si O O O O O Si O O O Si O O Si O Si O O Si O O O Si O Si O O O O O Si O Si O Hf O Hf O O O O O O O O O Hf Hf Hf Hf O O O O O O O Hf Hf Hf O O O O O Hf Hf O O O O Hf O Hf O O O Hf O Hf Hf O Hf O O Hf O O O O Hf Hf Hf O Hf O O O O O Hf O Hf O O O O Dy O O Dy Dy O O O O Ca Ca Dy O Dy O O Dy O", "tags": "1101001110111000010010110100001001100010000000110111110001011111001110111111111111212121212221121122212222212222121221221212122121211121211112221111111111111111111", "positions_angstrom": [[9.823, 4.397, 12.239], [5.819, 7.612, 9.585], [6.332, 1.3, 5.186], [2.985, 0.507, 14.289], [5.314, 8.679, 8.393], [4.929, 1.329, 6.04], [5.517, 2.6, 10.406], [10.409, 2.011, 10.15], [7.554, 10.177, 15.62], [9.841, 3.925, 6.913], [3.336, 2.984, 13.229], [0.229, 9.956, 11.801], [4.758, 0.826, 12.234], [1.359, 10.039, 5.432], [8.41, 9.022, 7.38], [3.289, 8.158, 5.613], [5.456, 6.79, 6.409], [0.094, 5.721, 11.68], [3.045, 9.826, 7.625], [9.927, 9.384, 6.951], [4.63, 6.512, 9.97], [8.284, 3.799, 7.375], [4.315, 0.142, 9.884], [2.02, 6.578, 13.223], [10.483, 0.13, 6.078], [0.63, 7.09, 12.504], [7.74, 1.018, 5.96], [6.879, 6.454, 7.104], [4.402, 2.863, 6.12], [0.426, 1.409, 6.948], [9.1, 9.709, 11.357], [3.821, 6.833, 6.392], [3.861, 0.31, 5.349], [5.088, 1.64, 14.666], [8.156, 4.724, 12.122], [8.003, 7.577, 6.775], [0.567, 2.962, 7.339], [3.082, 6.84, 7.87], [5.373, 1.047, 10.745], [7.867, 2.301, 6.947], [8.279, 9.181, 8.972], [9.19, 0.723, 5.207], [6.716, 6.516, 8.723], [3.444, 5.372, 5.765], [4.472, 10.071, 8.399], [1.948, 3.514, 6.765], [6.996, 3.505, 14.113], [6.82, 0.297, 10.595], [2.856, 9.693, 5.995], [10.32, 4.084, 13.741], [0.724, 0.716, 10.824], [3.417, 5.789, 9.088], [6.565, 7.961, 10.937], [6.916, 4.882, 13.268], [8.104, 3.951, 8.966], [0.556, 2.949, 8.957], [3.469, 4.04, 6.715], [0.904, 8.455, 11.557], [7.447, 10.14, 6.742], [0.219, 10.338, 13.332], [3.954, 1.505, 13.441], [5.652, 3.436, 16.328], [0.34, 3.702, 15.279], [10.072, 3.08, 11.332], [3.98, 4.497, 8.22], [5.157, 0.792, 7.573], [2.539, 5.226, 10.287], [9.072, 1.218, 9.606], [6.37, 2.509, 15.236], [7.414, 4.981, 6.679], [8.287, 10.381, 10.086], [9.877, 7.485, 13.429], [7.432, 6.632, 19.583], [6.242, 9.431, 16.368], [7.558, 1.516, 19.686], [4.068, 0.028, 17.836], [9.342, 0.242, 19.9], [7.137, 6.269, 14.074], [7.518, 0.09, 18.266], [2.132, 9.052, 16.225], [5.732, 5.481, 19.903], [9.344, 2.747, 20.108], [2.28, 9.685, 23.806], [5.799, 8.037, 20.119], [2.277, 3.0, 22.28], [2.247, 4.137, 18.672], [5.777, 8.249, 22.286], [9.268, 9.369, 18.412], [4.028, 6.846, 21.8], [5.703, 2.78, 20.038], [9.279, 9.681, 23.81], [7.527, 9.368, 21.993], [2.277, 1.624, 23.752], [9.229, 8.008, 20.098], [0.534, 0.051, 17.957], [4.03, 0.335, 23.377], [2.233, 9.251, 18.359], [9.443, 3.967, 18.249], [2.278, 6.875, 23.755], [0.528, 9.368, 21.99], [0.531, 6.847, 21.799], [7.353, 9.493, 14.166], [0.528, 4.118, 21.987], [5.778, 3.001, 22.28], [7.529, 0.334, 23.378], [2.275, 4.433, 23.806], [7.526, 6.848, 21.799], [0.664, 5.319, 18.16], [4.027, 1.597, 21.796], [7.528, 5.584, 23.379], [0.53, 1.596, 21.794], [9.278, 3.0, 22.28], [0.472, 8.046, 18.184], [5.779, 4.429, 23.809], [5.692, 0.297, 19.951], [4.027, 5.584, 23.381], [7.529, 1.596, 21.795], [5.805, 9.404, 18.537], [0.529, 5.584, 23.378], [9.278, 6.871, 23.753], [0.545, 1.359, 19.668], [4.028, 4.119, 21.992], [4.091, 8.056, 18.168], [9.278, 8.25, 22.284], [3.792, 2.76, 18.104], [4.031, 9.371, 21.989], [9.278, 1.62, 23.748], [1.744, 4.512, 15.639], [2.279, 8.251, 22.283], [3.993, 1.401, 19.623], [0.529, 0.335, 23.376], [9.592, 4.035, 16.253], [4.026, 6.65, 19.672], [2.29, 5.522, 20.094], [5.777, 9.678, 23.814], [6.938, 5.585, 17.702], [9.279, 4.431, 23.807], [2.299, 2.751, 20.195], [5.696, 4.05, 18.329], [7.58, 3.009, 18.287], [0.461, 6.678, 19.666], [5.779, 1.619, 23.747], [7.529, 4.119, 21.99], [5.775, 6.87, 23.755], [2.309, 0.225, 19.797], [6.445, 7.016, 16.101], [5.586, 4.958, 12.324], [4.487, 7.427, 15.349], [3.282, 4.986, 12.279], [7.932, 8.099, 12.726], [7.413, 1.318, 15.617], [3.896, 5.286, 18.057], [9.122, 5.503, 19.574], [7.506, 8.041, 18.093], [2.343, 6.706, 15.664], [3.156, 2.726, 15.824], [4.138, 9.567, 15.591], [0.637, 2.792, 18.242], [6.512, 4.444, 10.197], [0.843, 2.155, 15.395], [9.02, 9.762, 16.227], [0.587, 0.032, 15.398], [2.259, 8.018, 20.065]]}, "structure_after_r2SCAN": {"cell_angstrom": [10.5, 10.5, 29.0], "elements": "Si Si O O O Si O Si Si O O Si O O Si O O O O O O Si O O Si Si Si Si O O O Si O O O O Si O Si O O O O O Si O O O Si O O Si O Si O O Si O O O Si O Si O O O O O Si O Si O Hf O Hf O O O O O O O O O Hf Hf Hf Hf O O O O O O O Hf Hf Hf O O O O O Hf Hf O O O O Hf O Hf O O O Hf O Hf Hf O Hf O O Hf O O O O Hf Hf Hf O Hf O O O O O Hf O Hf O O O O Dy O O Dy Dy O O O O Ca Ca Dy O Dy O O Dy O", "tags": "1101001110111000010010110100001001100010000000110111110001011111001110111111111111212121212221121122212222212222121221221212122121211121211112221111111111111111111", "positions_angstrom": [[9.701, 4.628, 12.11], [5.789, 7.608, 9.572], [6.332, 1.3, 5.186], [2.69, 0.81, 13.907], [5.314, 8.679, 8.393], [4.929, 1.329, 6.04], [5.478, 2.669, 10.152], [10.304, 2.126, 10.152], [7.094, 10.557, 15.443], [9.841, 3.925, 6.913], [3.165, 3.308, 13.018], [0.088, 10.108, 11.801], [4.707, 1.145, 12.123], [1.359, 10.039, 5.432], [8.41, 9.022, 7.38], [3.289, 8.158, 5.613], [5.456, 6.79, 6.409], [-0.051, 5.951, 11.517], [3.045, 9.826, 7.625], [9.927, 9.384, 6.951], [4.602, 6.501, 9.939], [8.284, 3.799, 7.375], [4.259, 0.163, 9.867], [1.85, 6.746, 13.168], [10.483, 0.13, 6.078], [0.476, 7.258, 12.437], [7.74, 1.018, 5.96], [6.879, 6.454, 7.104], [4.402, 2.863, 6.12], [0.426, 1.409, 6.948], [8.99, 9.821, 11.306], [3.821, 6.833, 6.392], [3.861, 0.31, 5.349], [4.763, 1.938, 14.536], [8.032, 4.948, 12.026], [8.003, 7.577, 6.775], [0.567, 2.962, 7.339], [3.082, 6.84, 7.87], [5.314, 1.162, 10.627], [7.867, 2.301, 6.947], [8.279, 9.181, 8.972], [9.19, 0.723, 5.207], [6.716, 6.516, 8.723], [3.444, 5.372, 5.765], [4.472, 10.071, 8.399], [1.948, 3.514, 6.765], [6.776, 3.786, 13.98], [6.742, 0.362, 10.502], [2.856, 9.693, 5.995], [10.212, 4.413, 13.615], [0.618, 0.875, 10.876], [3.382, 5.786, 9.064], [6.499, 8.005, 10.914], [6.774, 5.156, 13.143], [8.104, 3.951, 8.966], [0.556, 2.949, 8.957], [3.469, 4.04, 6.715], [0.812, 8.646, 11.556], [7.447, 10.14, 6.742], [-0.105, 10.483, 13.313], [3.743, 1.811, 13.221], [5.199, 3.852, 16.052], [0.005, 4.035, 15.203], [9.912, 3.259, 11.26], [3.98, 4.497, 8.22], [5.157, 0.792, 7.573], [2.42, 5.315, 10.217], [9.015, 1.285, 9.546], [6.014, 2.873, 15.073], [7.414, 4.981, 6.679], [8.217, 10.455, 10.014], [9.714, 7.619, 13.357], [6.869, 7.215, 19.34], [5.72, 9.955, 16.155], [6.997, 2.109, 19.418], [3.51, 0.649, 17.545], [8.784, 0.874, 19.675], [6.921, 6.557, 13.934], [6.972, 0.652, 18.034], [1.639, 9.516, 16.042], [5.151, 6.082, 19.574], [8.767, 3.381, 19.818], [1.704, 10.329, 23.518], [5.227, 8.643, 19.847], [1.702, 3.645, 21.992], [1.661, 4.735, 18.242], [5.202, 8.894, 21.998], [8.717, 9.941, 18.246], [3.452, 7.49, 21.512], [5.15, 3.412, 19.752], [8.704, 10.325, 23.522], [6.952, 10.012, 21.705], [1.702, 2.268, 23.464], [8.656, 8.607, 19.854], [-0.014, 0.629, 17.744], [3.454, 0.979, 23.089], [1.694, 9.847, 18.148], [8.849, 4.566, 17.98], [1.703, 7.519, 23.467], [-0.048, 10.012, 21.702], [-0.045, 7.491, 21.511], [6.99, 9.659, 14.09], [-0.048, 4.762, 21.699], [5.202, 3.645, 21.992], [6.954, 0.978, 23.09], [1.7, 5.077, 23.519], [6.951, 7.492, 21.511], [0.032, 5.931, 17.846], [3.451, 2.241, 21.508], [6.953, 6.228, 23.091], [-0.045, 2.24, 21.506], [8.703, 3.644, 21.992], [-0.082, 8.648, 17.969], [5.204, 5.073, 23.521], [5.122, 0.918, 19.679], [3.452, 6.229, 23.093], [6.954, 2.24, 21.508], [5.244, 10.004, 18.291], [-0.047, 6.228, 23.09], [8.703, 7.515, 23.465], [-0.006, 1.986, 19.407], [3.453, 4.763, 21.704], [3.533, 8.67, 17.893], [8.703, 8.894, 21.996], [3.288, 3.388, 17.835], [3.456, 10.015, 21.701], [8.703, 2.264, 23.461], [1.382, 4.801, 15.779], [1.704, 8.895, 21.995], [3.43, 2.036, 19.362], [-0.046, 0.979, 23.088], [9.145, 4.422, 15.979], [3.451, 7.243, 19.373], [1.72, 6.129, 19.699], [5.202, 10.323, 23.526], [6.486, 6.112, 17.416], [8.703, 5.075, 23.519], [1.733, 3.399, 19.873], [5.155, 4.631, 18.026], [7.013, 3.56, 17.993], [-0.109, 7.249, 19.391], [5.204, 2.263, 23.459], [6.953, 4.763, 21.702], [5.2, 7.514, 23.467], [1.767, 0.853, 19.547], [6.123, 7.58, 15.82], [5.479, 5.161, 12.168], [4.135, 7.853, 15.13], [3.219, 5.301, 12.188], [7.803, 8.319, 12.678], [7.084, 1.688, 15.402], [3.336, 5.933, 17.678], [8.558, 6.105, 19.339], [6.958, 8.602, 17.862], [2.09, 7.026, 15.638], [2.829, 2.982, 15.644], [3.637, 9.966, 15.37], [0.039, 3.383, 17.974], [6.463, 4.509, 10.134], [0.515, 2.492, 15.259], [8.528, 10.137, 16.095], [0.047, 0.404, 15.355], [1.721, 8.629, 19.809]]}, "notes_on_the_results": {"known_limit": "Where our DFT code holds a lanthanide's 4f shell in the core, it uses pslibrary's PAW files with an added f projector. That projector was set by agreement with VASP, so a repeat in VASP isn't wholly independent. "}, "run_times": ["melt and quench of 2 cells with the learned potential PET-MAD, 64 runs (163 atoms): 2,611 to 8,496 s each on 4 vCPUs (AMD EPYC, Intel Xeon).", "r²SCAN relaxation in our DFT code, 128 runs (163 atoms): 133 to 1,072 s each on 16 vCPUs (AMD EPYC, Intel Xeon).", "HSE06 single point in our DFT code, 4 runs (163 atoms): 507 to 1,267 s each on 16 vCPUs (AMD EPYC, Intel Xeon)."]}